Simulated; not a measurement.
{"formula": "CoZrF6", "space_group": "R-3", "property": "Bader charges", "method": {"name": "r²SCAN+U (U = 2.3 eV on Co), with Bader's analysis of the density", "program": "our DFT code", "known_error": "In our tests on over 100 crystals, our DFT code's and VASP's mean charges of an element differed by 0.01 e in the median, and by about 0.3 e at most, in perchlorates, where our DFT code's match a calculation with all the electrons."}, "notes": ["A Bader charge is not an oxidation state: in a salt it's usually smaller, and in an alloy it also counts how the atoms share the space.", "Our own script averages the atoms' charges, and gives any maximum of the density on a bond between two like atoms of a non-metal or metalloid to those atoms.", "The remaining notes are on the crystal's structure and ground state.", "In our tests on five chlorides and bromides, the gap in r²SCAN with a U was up to 1.5 eV too narrow. We have tested no fluoride, whose gap may be several eV too narrow.", "r²SCAN+U can choose the wrong magnetic order, or give one to a crystal that really has none."], "values": {"mean_charges_e": {"Co": 1.61, "Zr": 2.91, "F": -0.75}, "mean_basin_volumes_Å3": {"Co": 9.2, "Zr": 9.9, "F": 16.1}}, "structure": {"cell": {"a": 5.481, "c": 13.911}, "sites": [["Co", "3a", 0, 0, 0], ["Zr", "3b", 0, 0, 0.5], ["F", "18f", -0.0028, 0.4074, 0.7498]], "relaxed_in": "r²SCAN+U (U = 2.3 eV on Co)", "starting_structure": "a measured one from the Crystallography Open Database"}, "ground_state": {"method": "r²SCAN+U", "program": "our DFT code", "energy_above_hull_meV_per_atom": 21, "magnetic_order": "antiferromagnetic"}, "notes_on_the_results": {"notes": ["The basins leave out 4% of the cell, where the density is under 0.001 electrons per bohr³."]}, "run_times": {"this_property": ["Our DFT code, r²SCAN+U single point with Bader charges (16 atoms, 196 k-points, spin-polarised): 10 s on 16 vCPUs (AMD EPYC)."]}}